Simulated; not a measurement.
{"what": "the Al 2p and O 1s XPS lines at a defect", "defect": "Al in place of Zr", "place": "3.1 Å from the electrode's outer plane at interface 1, in the orthorhombic Hf₀.₅Zr₀.₅O₂", "stack": "orthorhombic Hf₀.₅Zr₀.₅O₂ between W(001) electrodes with 6.0 more O per nm²", "series": ["XPS lines: Impurities in place of the oxide's cation at interface 1, in a stack of orthorhombic Hf₀.₅Zr₀.₅O₂ between W(001) electrodes with 6.0 more O per nm², by the element", "XPS lines: Al in place of the oxide's cation at the interface, for orthorhombic Hf₀.₅Zr₀.₅O₂ between electrodes, by the electrode"], "model": "The clean cell has 274 atoms and an area of 133 Å², with sides of 11.4 and 11.7 Å. It repeats the electrode and the oxide with no vacuum, so it's a shorted capacitor with two interfaces, whose outer planes of metal are 18.6 Å apart. The electrode is 6 atomic planes of bcc W(001). It's strained by +3.0% and −1.2% in the plane, to fit the oxide, which has r²SCAN's lattice. The oxide has 8 O atoms beyond its formula for each interface. Its interior is polarised across the layers, from interface 2 towards interface 1, and its planes of Hf and Zr alternate. From interface 1 to 2, its planes of 10 cations have 18, 20, 20, 20, 20, 20 and 18 O atoms before, between and after them. The learned potential PET-MAD annealed its faces from 2200 K, with springs that kept the electrode whole and the layers from mixing. r²SCAN took the lowest of 3 such stacks, tried 14 local disturbances on it (none of the last round lowered it by over 0.06 eV), and relaxed its atoms and period. It is one model, and a real interface has many structures. ", "method": "XPS binding energies by ΔSCF in VASP 6.6.1, with plane waves to 420 eV and PAW potentials, in the meta-GGA r²SCAN, the meta-GGA LAK and the GGA PBEsol, each self-consistent. A binding energy is the total energy with one core electron taken from one atom, less the ground state's, with the atoms held. The valence electrons relax about the hole. The hole is spherical and has no spin, and the other core electrons are frozen, so there are no multiplets, spin–orbit splittings, satellites or widths. The structures were relaxed beforehand in our DFT code's r²SCAN. The runs have the one k-point (¼, ¼, 0), 0.2 eV of Gaussian smearing and no spin. The electron goes to the Fermi level, so the cell stays neutral. The hole's periodic images are removed by this study's own model of a Gaussian charge between grounded plates, with the oxide's calculated optical permittivity. The metal's electrons screen the hole, partly on its own atom, whose gain is counted in the bands within about 1 eV of the Fermi level. Holes are made only in the metal and within about 5.5 Å of it, since in so small a cell a further one and its images can pull the oxide's conduction band down to the Fermi level. The defect has the lowest form that a search found near its site, from starts that were built by rule or proposed by learned potentials. It's named as it was built, and its bonds show what it became. Only a few of the added and near atoms have a hole. Most near ones were picked for a bond to an added atom or for the largest change of their potential in our DFT code, so they aren't typical. The Fermi level sets its charge. Its own images are removed by that model too, with the static permittivity and a charge that is fitted to the far atoms' levels. The PAW files are Al_GW, Hf_sv_GW, O, W_sv_GW and Zr_sv. Where mixing didn't settle, a run went on by direct minimisation, and any error from FEXCP is that first try's.", "known_errors": "Against measurements, this study's HSE06 values (r²SCAN's at metals) were off on average by 0.32 eV (28.4%) in 55 shifts of atoms at interfaces or defects (with the right sign in 50 of the 51 of 0.3 eV or more), 0.33 eV (12.1%) in 16 shifts between layers (with the right sign in 16 of the 16 of 0.3 eV or more) and 0.42 eV (42% of a typical shift of 1 eV) in 38 lines counted from another element's or from a metal's Fermi level. Our marks are 25% with nine right signs in ten for each of the first two groups, and 0.5 eV for the third. By those, the first misses. Without GeO₂'s values, whose miss led us to change Ge's PAW file, the first group was 0.29 eV (26.6%) off, and the first misses. 49 more measured values have no calculated one. A measured peak's assignment to a bonding is itself often inferred, and some were measured on another shell, as Ga's and Ge's 3d. Of the shifts in the first two groups, O's 12 were 0.50 eV (32.1%) off. As a test of the frozen core, HSE06's shifts between gas molecules were set against all-electron ΔSCF in PySCF: Al 2p was, on average over 2 shifts, 0.15 eV (12%) off; O 1s was, on average over 15 shifts, 0.02 eV (1%) off. The oxide's binding energies include this model's interface dipole, and are probably too high: against 18 measurements, such stacks' barriers for electrons in our DFT code's HSE06 were 0.8 eV off on average (25%) with oxidised interfaces and 1.3 eV (42%) with stoichiometric ones, mostly too low. In r²SCAN, in two stacks on Ru, a 4 × 4 mesh of k-points lowered the metal's line by 0.12 to 0.13 eV, which can be most of a metal atom's shift, and six of the oxide's by up to 0.06 eV (6% of a shift of 1 eV). In four stacks, twice the area moved eight of the oxide's lines by −0.07 to +0.12 eV. It raised most those whose hole draws part of an electron into the oxide, as happens where the barrier is low. ", "conventions": "A shift is positive where the binding energy is higher, and counts from a layer's mean line in the clean stack: O 1s from that of the orthorhombic Hf₀.₅Zr₀.₅O₂. A mean line is that of the layer's regular inner atoms, with their mean initial state and the mean screening of up to three of them. In the oxide they are those 3 to 5.5 Å from the metal, which screens them more than it would a thick film, and so unevenly that this zero is uncertain by a few tenths of an eV. A shift's initial-state part is that of the core's Kohn–Sham level in the ground state, and its final-state part is the rest, which comes from how the hole is screened. Each binding energy is calculated as a difference from the same line in a gas, and put on an absolute scale by the measured Al 2p at 79.33 eV in Al(C₅H₇O₂)₃ (as given in Schaaf, Lawrence Berkeley Laboratory preprint LBL-4176, 1975, on an old scale that is probably about 0.2 eV low) and O 1s at 539.9 eV in H₂O (as given in Huang, J. Chem. Theory Comput., 20, 7990, 2024). A shift uses no measured value. Bader charges are our DFT code's, in r²SCAN, without the hole. Atoms keep their numbers in the clean stack. A depth counts from the plane that divides two layers, which an interface's own atoms can lie on either side of. Added atoms follow the last. A change is an atom's binding energy with the defect, less its own in the clean stack. Places in Å count from the defect's centre, with z across the layers.", "mean_lines_of_the_clean_stack": [{"line": "O 1s", "layer": "orthorhombic Hf₀.₅Zr₀.₅O₂", "inner_atoms": 40, "of_which_a_hole_counts_in_the_mean": 3, "shift_eV": "the zero", "O 1s binding energy from the Fermi level, eV": {"r²SCAN": 530.7, "LAK": 530.65, "PBEsol": 530.83}, "standard_deviation_of_their_initial_state_shifts_in_PBEsol_eV": 0.27, "part of the line that is screening by the other layers, in the continuum model, eV": -0.27}], "the_same_atoms_in_the_clean_stack": [{"atom": "O88", "place": "1.5 Å outside the electrode's outer plane at interface 1", "bonds_angstrom": {"W70": 2.037, "W78": 2.084, "Zr93": 2.156, "Zr98": 2.195}, "bader_charge": -1.27, "O 1s shift, eV": {"r²SCAN": 0.28, "LAK": 0.2, "PBEsol": 0.39}, "parts_of_PBEsol's_shift_eV": {"initial_state": 0.92, "final_state": -0.53}, "O 1s binding energy from the Fermi level, eV": {"r²SCAN": 530.98, "LAK": 530.85, "PBEsol": 531.23}}, {"atom": "O81", "place": "1.9 Å into the orthorhombic Hf₀.₅Zr₀.₅O₂ from the electrode's outer plane at interface 1", "bonds_angstrom": {"Zr93": 2.048, "Zr92": 2.096, "W66": 2.099}, "bond_angles_degrees": [94, 130, 135], "bader_charge": -1.29, "O 1s shift, eV": {"r²SCAN": -0.48, "LAK": -0.5, "PBEsol": -0.42}, "parts_of_PBEsol's_shift_eV": {"initial_state": 0.06, "final_state": -0.48}, "O 1s binding energy from the Fermi level, eV": {"r²SCAN": 530.22, "LAK": 530.15, "PBEsol": 530.41}, "its_gain_of_electrons_with_the_hole_in_r²SCAN": -0.01}], "with_the_defect": [{"place": "3.1 Å into the orthorhombic Hf₀.₅Zr₀.₅O₂ from the electrode's outer plane at interface 1", "new_bonds_angstrom": {"W72–O262": 2.27, "O81–Al275": 1.82, "O88–Al275": 1.81, "O101–Al275": 1.83, "O113–Al275": 1.85}, "broken_bonds_angstrom": {"W78–O88": 3.2}, "atoms_with_a_hole": [{"atom": "Al275", "which": "added", "place": "3.1 Å into the orthorhombic Hf₀.₅Zr₀.₅O₂ from the electrode's outer plane at interface 1", "bonds_angstrom": {"O88": 1.805, "O81": 1.824, "O101": 1.828, "O113": 1.847}, "bader_charge": 2.58, "Al 2p binding energy from the Fermi level, eV": {"r²SCAN": 74.7, "LAK": 74.74, "PBEsol": 74.68}, "its_gain_of_electrons_with_the_hole_in_r²SCAN": 0.01}, {"atom": "O88", "which": "bonded to the added Al", "place": "1.9 Å into the orthorhombic Hf₀.₅Zr₀.₅O₂ from the electrode's outer plane at interface 1", "bonds_angstrom": {"Al275": 1.805, "W70": 2.014, "Zr98": 2.201}, "bond_angles_degrees": [114, 120, 121], "bader_charge": -1.42, "O 1s shift, eV": {"r²SCAN": -0.5, "LAK": -0.5, "PBEsol": -0.44}, "parts_of_PBEsol's_shift_eV": {"initial_state": -0.19, "final_state": -0.25}, "O 1s binding energy from the Fermi level, eV": {"r²SCAN": 530.2, "LAK": 530.15, "PBEsol": 530.39}, "its_gain_of_electrons_with_the_hole_in_r²SCAN": -0.03, "change_eV": {"r²SCAN": -0.78, "LAK": -0.7, "PBEsol": -0.83}, "parts_of_PBEsol's_change_eV": {"initial_state": -1.11, "final_state": 0.28}}, {"atom": "O81", "which": "bonded to the added Al", "place": "2.0 Å into the orthorhombic Hf₀.₅Zr₀.₅O₂ from the electrode's outer plane at interface 1", "bonds_angstrom": {"Al275": 1.824, "W66": 2.135, "Zr92": 2.18}, "bond_angles_degrees": [112, 122, 125], "bader_charge": -1.43, "O 1s shift, eV": {"r²SCAN": -0.64, "LAK": -0.63, "PBEsol": -0.6}, "parts_of_PBEsol's_shift_eV": {"initial_state": -0.31, "final_state": -0.29}, "O 1s binding energy from the Fermi level, eV": {"r²SCAN": 530.06, "LAK": 530.02, "PBEsol": 530.23}, "its_gain_of_electrons_with_the_hole_in_r²SCAN": -0.02, "change_eV": {"r²SCAN": -0.16, "LAK": -0.13, "PBEsol": -0.18}, "parts_of_PBEsol's_change_eV": {"initial_state": -0.38, "final_state": 0.2}}], "near_atoms_angstrom": {"Al275": [0.0, 0.0, 0.0], "O88": [1.28, 0.57, -1.13], "O81": [-1.35, -0.64, -1.04], "O101": [0.36, -1.49, 0.99], "O113": [-0.66, 1.35, 1.07], "O107": [1.88, 0.62, 1.21], "O84": [-0.51, 2.17, -1.68], "O112": [-2.33, -0.85, 1.49], "O266": [0.22, -2.52, -1.62], "W66": [-0.63, -1.38, -2.91], "W70": [0.8, 1.24, -2.97], "Hf127": [2.05, -1.14, 2.36], "Hf125": [1.19, 2.18, 2.35], "Zr98": [3.15, 1.42, -0.34], "Zr94": [-0.99, 3.35, -0.06], "Zr92": [-3.39, -1.02, -0.37], "Hf122": [-2.6, 1.11, 2.2]}, "PBEsol's initial-state changes of the near atoms' lines, with no hole, eV": {"O88 1s": -1.11, "O81 1s": -0.38, "O101 1s": 0.03, "O113 1s": 0.07, "O107 1s": -0.31, "O84 1s": -0.08, "O112 1s": 0.13, "O266 1s": -0.14, "W66 4f": 0.3, "W70 4f": 0.21, "Hf127 4f": -0.06, "Hf125 4f": -0.07, "Zr98 3d": 0.17, "Zr94 3d": 0.23, "Zr92 3d": 0.14, "Hf122 4f": 0.12}}], "agreement_of_the_functionals_on_the_changes": {"margin": 0.1, "all methods": {"on_each_atom's_sign": {"agree": 2, "disagree": 0}, "on_each_pair's_order": {"agree": 1, "disagree": 0}}, "LAK against r²SCAN": {"on_each_atom's_sign": {"agree": 2, "disagree": 0}, "on_each_pair's_order": {"agree": 1, "disagree": 0}, "mean_difference": 0.055, "mean_absolute_difference_as_percent_of_the_mean_size": 11.7, "mean_absolute_difference_in_changes_between_atoms_as_percent_of_their_mean_size": 8.1}, "PBEsol against r²SCAN": {"on_each_atom's_sign": {"agree": 2, "disagree": 0}, "on_each_pair's_order": {"agree": 1, "disagree": 0}, "mean_difference": -0.035, "mean_absolute_difference_as_percent_of_the_mean_size": 7.4, "mean_absolute_difference_in_changes_between_atoms_as_percent_of_their_mean_size": 4.8}}, "median minutes for one hole on 32 CPUs, with each functional starting from the last one's orbitals": {"PBEsol": 18.2, "r²SCAN": 14.6, "LAK": 17.2}, "run_times": ["single points of the ground state in VASP, in PBEsol, then r²SCAN, then LAK, 2 runs (274 atoms): 2,642 to 2,900 s each on 32 vCPUs (AMD EPYC).", "single points with a core hole in VASP, in PBEsol, then r²SCAN, then LAK, 8 runs (274 atoms): 1,632 to 4,097 s each on 32 vCPUs (AMD EPYC, Intel Xeon)."]}